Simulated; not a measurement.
{"formula": "Au4Zn2In", "space_group": "R-3m", "property": "orbital make-up of the electronic states", "method": {"name": "r²SCAN, with Löwdin's projections of the states", "program": "our DFT code", "known_error": "In our tests on 61 crystals, our DFT code and VASP agreed within 0.05 eV on a centre and 1 point on a share nine times in ten, but another choice of orbitals often changes a share by 10 to 60% of itself, and typically moves a centre by 0.1 eV, or by 0.3 for an early metal's d and 0.7 for a metal's p."}, "notes": ["Our DFT code projects the states on free atoms' orbitals, made orthogonal by Löwdin's method, and our own script averages over energy, so counts and shares are approximate.", "A shell's centre is the mean energy of the middle 80% of its filled states, over all its element's atoms, and its marks are the means around their 10% and 90% points. Its count includes its share of the bonds, so a formally empty shell has one too.", "In our tests against measurement (in arXiv:1505.05245 and arXiv:2007.11150), r²SCAN put the d states of Zn and Cd 1.6 to 3.2 eV too high.", "Energies are from the Fermi level, and states are counted down to −12 eV, or −17 for Zn 3d, In 5s and In 5p. A shell may have gaps between its marks, so its centre is a mean and needn't be a level. Weight in a distant band can pull a mark far out, and the centre too.", "Densities of states are of both spins, and are converged to about 5%, except beside narrow peaks and in dips. Those at the Fermi level are averaged over about 0.1 eV, so beside a steep edge they take in its tail.", "These states are calculated without spin–orbit coupling, which would split Au 5d and In 5p."], "caution": "Some of these results are doubtful; see the notes after them.", "structure": {"cell": {"a": 4.404, "c": 22.806}, "sites": [["Au", "6c", 0, 0, 0.1295], ["Au", "6c", 0, 0, 0.3929], ["Zn", "6c", 0, 0, 0.2424], ["In", "3a", 0, 0, 0]], "relaxed_in": "r²SCAN", "starting_structure": "a calculated one from the Alexandria database"}, "values": {"filled_shells": {"Au 5d": {"electrons_per_atom": 9.7, "centre_eV": -4.79, "lower_mark_eV": -6.5, "upper_mark_eV": -3.4}, "Zn 3d": {"electrons_per_atom": 10.0, "centre_eV": -7.8, "lower_mark_eV": -8.0, "upper_mark_eV": -6.7}, "In 5s": {"electrons_per_atom": 1.4, "centre_eV": -6.04, "lower_mark_eV": -9.3, "upper_mark_eV": -1.2}, "In 5p": {"electrons_per_atom": 2.7, "centre_eV": -3.92, "lower_mark_eV": -8.0, "upper_mark_eV": -0.6}}, "states_at_the_fermi_level_per_eV_per_atom": 0.26, "mean_states_per_eV_per_atom_in_ranges_from_the_fermi_level": {"−1.5 to 0 eV": 0.29, "−0.3 to 0 eV": 0.26, "0 to 0.3 eV": 0.27, "0 to 1.5 eV": 0.29}, "shares_at_the_fermi_level_percent": {"In 5p": 20, "Au 5d": 15, "In 5s": 7, "Zn 3d": 1, "the rest": 56}, "states_at_the_fermi_level_per_eV_per_atom_of_its_element": {"Au 5d": 0.069, "Zn 3d": 0.006, "In 5s": 0.13, "In 5p": 0.37}}, "ground_state": {"method": "r²SCAN", "program": "our DFT code", "energy_above_hull_meV_per_atom": 77, "magnetic_order": "none"}, "notes_on_the_results": {"notes": ["Within 1.5 eV of the Fermi level the density of states, per eV and atom and averaged over about 0.1 eV, is highest (0.32) at +1.00 eV. Within 1.5 eV of the Fermi level it is lowest (0.25) at −0.20 eV.", "The rest of the states lies in shells that aren't named, such as most elements' outer s, or in no orbital, as between the atoms. At the Fermi level it is so large that the named shells are a poor description. Most metals' empty p shells aren't projected on, so their neighbours' counts and shares take in part of that weight."]}, "run_times": {"this_property": ["Our DFT code, r²SCAN single point with density of states (7 atoms, 10×10×10 k-mesh, 18×18×18 k-mesh for the density of states): 39 s on 16 vCPUs (Intel Xeon)."]}}